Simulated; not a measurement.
{"formula": "Rh2NbIn", "space_group": "Fm-3m", "property": "magnetic ground state among collinear orders", "method": {"name": "r²SCAN", "program": "dft", "known_error": "On metals with no moment on V to Ni or in an f shell in our tests, it told rightly whether a magnet has a net moment or is an antiferromagnet in 4 of 7, gave moments to 7 of 18 that have no magnetic order, and made weak magnets' moments several times too large. Its competing phases and elements may have used any of our builds. Put on one zero, their energies agreed within 0.13 meV per atom in nine of ten, but about one magnetic run in fifty ended in another state."}, "notes": ["The moments are spins alone, and a site's is that within a sphere whose radius is about 0.4 of its atom's shortest bond.", "The polarisation is averaged over about 0.1 eV."], "caution": "Some of these results are doubtful; see the notes after them.", "values": {"magnetic_order": "ferromagnetic", "kind_of_order_is_decided_in_this_method": true, "net_moment_μB_per_formula_unit": 1.11, "magnetisation_T": 0.2, "site_moments_μB": {"Rh": 0.4, "Nb": 0.24}, "spin_polarisation_at_fermi_level_percent": 10, "list_of_orders": [{"order": "parallel spins", "energy_meV_per_magnetic_atom": 0}, {"order": "no moments", "energy_meV_per_magnetic_atom": 6.0}]}, "structure": {"cell": {"a": 6.384}, "sites": [["Rh", "8c", 0.25, 0.25, 0.25], ["Nb", "4a", 0, 0, 0], ["In", "4b", 0.5, 0.5, 0.5]], "relaxed_in": "r²SCAN", "starting_structure": "a calculated one from the Alexandria database"}, "ground_state": {"method": "r²SCAN", "program": "dft", "energy_above_hull_meV_per_atom": 80}, "notes_on_the_results": {"notes": ["By their coarse meshes of k-points, the list's energies can be several meV off.", "The crystal lies 80 meV per atom above another structure of this formula, one from OQMD in space group I4/mmm.", "DFT often gives a metal weak moments that the real one lacks, so this one's may not be real.", "This is the lowest state found from eight collinear starts. The list's distances and energies, per Rh or Nb atom, are from rougher runs with fewer k-points, on the structure relaxed from parallel spins. With the two compared states relaxed and with the full k-points, the best other state lies 5.9 meV per Rh or Nb atom higher.", "The ground state leaves out spin–orbit coupling, which is strong on Rh, and can change or remove the moments, and with them the order and any gap."]}}